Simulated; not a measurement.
{"formula": "CuSnF6", "space_group": "C2/c", "property": "a calculation that gave no result", "of": {"calculation": "magnetocrystalline anisotropy", "settings": {"functional": "r2SCAN", "self-consistent": false}}, "method": {"name": "magnetocrystalline anisotropy, for the crystal as relaxed in r²SCAN+U (U = 3 eV on Cu)", "program": "dft"}, "notes": ["The remaining notes are on the crystal's structure and ground state.", "In our tests on five chlorides and bromides, the gap in r²SCAN with a U was up to 1.5 eV too narrow. We have tested no fluoride, whose gap may be several eV too narrow.", "r²SCAN+U can choose the wrong magnetic order, or give one to a crystal that really has none.", "With a U, an order of the d orbitals can distort a crystal far more than it really does."], "caution": "The crystal's structure or ground state is in some doubt; see the notes after the results.", "structure": {"cell": {"a": 4.976, "b": 8.679, "c": 9.46, "beta": 92.88}, "sites": [["Cu", "4e", 0, 0.339, 0.25], ["Sn", "4a", 0, 0, 0], ["F", "8f", 0.1496, 0.1644, 0.1223], ["F", "8f", 0.1882, 0.1573, 0.6254], ["F", "8f", 0.188, 0.4895, 0.119]], "relaxed_in": "r²SCAN+U (U = 3 eV on Cu)", "starting_structure": "a calculated one from the Alexandria database"}, "ground_state": {"method": "r²SCAN+U", "program": "dft", "energy_above_hull_meV_per_atom": 7, "magnetic_order": "antiferromagnetic"}, "notes_on_the_results": {"notes": ["The anisotropy is not settled, since second variation couldn't be solved, and self-consistent runs alone aren't made for an order of so low a symmetry. The finest k-mesh has 75 points, with a smearing of 0.05 eV.", "The remaining notes are on the crystal's structure and ground state.", "The crystal's relaxation began in space group P-31c with 16 atoms in the primitive cell, and didn't keep that symmetry.", "The crystal lies 7 meV per atom above another structure of this formula, one from the Materials Project in space group P-1."]}, "run_times": {"this_calculation": ["r²SCAN single point with force-theorem magnetic anisotropy, stopped by an error (16 atoms, 75 k-points, spin-polarised): 47 s on 16 vCPUs (AMD EPYC).", "r²SCAN single point (16 atoms, 75 k-points, spin-polarised): 81 s on 4 vCPUs (AMD EPYC).", "pymatgen, Ewald sums of magnetic dipoles: 1 s on 4 vCPUs (Intel Xeon).", "Together these used 18 vCPU-minutes."]}}